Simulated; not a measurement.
{"step": "cyclo[C(CHCH)CHCHCHCH]* + O* → cyclo[C(CHC)CHCHCHCH]* + OH*", "face": "Co(0001)", "about": "Part of a network of reactions for the thermal atomic layer deposition of Co on itself. The slab was cut from the crystal at rev-vdW-DF2's lattice (a = 2.478, c = 4.003 Å), and is 6.0 Å thick, with its lowest 50% of atoms held. It's a magnet in rev-vdW-DF2, with up to 1.7 μB on an atom, and the learned potentials that proposed its structures take no spin. In rev-vdW-DF2's tests of this slab with Cl, CO and an adatom, a finer k-mesh than the energies' moved an energy of adsorption by up to 0.02 eV (1.2%), a wider cell (where the site was the same) by 0.01 eV (0.7%), and more held layers by 0.02 eV (0.9%), where the percentages are of those energies' mean size. r²SCAN+rVV10 makes the clean slab a stronger magnet than rev-vdW-DF2 does (1.80 μB an atom against 1.67), and can stand apart on it: counted from CH₄ and H₂, it puts a C atom 0.67 eV higher, against at most 0.13 on the pure metals without spin.", "method": "Plane-wave PAW DFT in our DFT code. rev-vdW-DF2 made the structures and vibrations, from starts that learned potentials proposed, and r²SCAN+rVV10, optB88-vdW and RPBE are single points on those structures. optB88-vdW is close kin to rev-vdW-DF2, so their agreement shows little, and RPBE has no dispersion, so it binds large fragments too weakly. A star marks what is adsorbed. Each fragment is alone in its cell on a clean face, where a film that grows is crowded and rough. Energies are electronic, with no zero-point energy unless they say so. The slab is Co64, with its lowest 32 atoms held, in a cell of 0.85 nm² by 22.5 Å, with a dipole correction. Its k-mesh is 2×2 shifted for structures and 3×3 shifted for energies, which are extrapolated from a Gaussian smearing of 0.2 eV. Each energy had a search for lower electronic states. rev-vdW-DF2's also tested for a magnet, and the other methods have spin only where it found one. Wavenumbers are with the slab held still, so by the reduced mass the stretch of a bond to one of its atoms is too low, by up to about half where that atom is much the lighter. Reactants and products are each at their lowest found, and apart, from runs that aren't among those timed here. Atoms count as bonded within 1.22 times the sum of their covalent radii plus 0.1 Å, and hollows of different stacking aren't told apart.", "search": "The learned potential PET-MAD began 18 scans and 40 guesses with the bonds half made, and refined the lowest, which it also tried at 24 other places. Another learned potential climbed from 32 copies of the lowest tops. DFT tried 4 of the lowest paths, and a lower one may exist. Moves between sites and conformers are taken to be faster than the step. One calculator jumped between all these structures, which is the likely cause of any warning on its trajectory's energy.", "known_errors": ["Against 15 barriers of small molecules on Ru, Rh, Ir and NiAl, derived from measurements (three are those of functionals that match molecular beams, one of them RPBE), the mean absolute error was 0.41 eV (46% of the mean size) in rev-vdW-DF2, 0.50 (55%) in r²SCAN+rVV10, 0.35 (39%) in optB88-vdW and 0.16 (18%) in RPBE. On average rev-vdW-DF2 put the 7 from the gas 0.56 eV (77%) too low, the 5 splittings on the surface 0.29 eV (31%) too low and the 3 recombinations 0.28 eV (22%) too high. In rev-vdW-DF2, 29 differences between them of over 0.2 eV (0.87 on average) were 58% off, and 86% had the right sign. So rev-vdW-DF2 missed our pass mark (0.2 eV and 25%, with differences under 50% off and 85% right in sign). RPBE met it. Trends between faces are barely tested. No measured case had a halogen, a precursor or a large ligand, or was on Mo or a silicide.", "A random 162 steps were searched again on PET-MAD alone, about three times as hard and from another seed. In rev-vdW-DF2 its top was over 0.1 eV lower (about 14% of a typical barrier) in 24, and that much higher in 11. Only 10 of the lower ones were converged saddles that lead to the products, and those were at most 0.5 eV lower.", "As a test of the program alone, VASP made r²SCAN+rVV10 single points on the same structures for 1099 steps of smaller fragments without spin. Its barriers differed from our DFT code's by a mean 0.004 eV (0.6% of their mean size), and by at most 0.03."], "outcome": "The top is a saddle that was converged on DFT's forces, with a negative curvature along its mode. DFT relaxations from its two sides gave the structures before and after it. Those could stop at 0.05 eV/Å, so either may be a shelf and no true minimum.", "top_above_the_reactants_eV": {"rev-vdW-DF2": 1.25, "r²SCAN+rVV10": 1.22, "optB88-vdW": 1.3, "RPBE": 1.35, "range": "0.13 eV, 10% of their mean size (0.08 eV without RPBE)"}, "reaction_energy_eV": {"rev-vdW-DF2": 0.26, "r²SCAN+rVV10": 0.19, "optB88-vdW": 0.27, "RPBE": 0.27, "range": "0.08 eV, 32% of their mean size (0.08 eV without RPBE)", "signs": "agree"}, "rates": {"about": "By transition-state theory, at kT/h over the highest in free energy of the top and the two sides, with no tunnelling, diffusion or count of equivalent paths. Where two fragments meet, a constant is per site, and is to be multiplied by both coverages. The adsorbate's atoms vibrate harmonically on a rigid slab, with imaginary modes and those under 50 cm⁻¹ raised to that, which understates the entropy of what is loosely bound.", "°C": [200, 300, 400], "forward": {"rev-vdW-DF2_zero_point_change_to_the_top_eV": -0.12, "rev-vdW-DF2_prefactor_over_the_top_at_300_°C_per_s": "7.7e+12", "log10_rate_constant_per_s": {"rev-vdW-DF2": [0.8, 2.9, 4.5], "r²SCAN+rVV10": [1.1, 3.2, 4.7], "optB88-vdW": [0.2, 2.5, 4.1], "RPBE": [-0.3, 2.1, 3.7], "range": [1.4, 1.1, 1.0], "range_without_RPBE": [0.9, 0.7, 0.6]}}, "backward": {"rev-vdW-DF2_zero_point_change_to_the_top_eV": -0.12, "rev-vdW-DF2_prefactor_over_the_top_at_300_°C_per_s": "4.1e+12", "log10_rate_constant_per_s": {"rev-vdW-DF2": [3.4, 5.0, 6.1], "r²SCAN+rVV10": [3.0, 4.7, 5.9], "optB88-vdW": [2.9, 4.6, 5.8], "RPBE": [2.4, 4.2, 5.5], "range": [1.0, 0.8, 0.6], "range_without_RPBE": [0.5, 0.4, 0.3]}}}, "in_rev-vdW-DF2": {"apart": {"cyclo[C(CHCH)CHCHCHCH]*": "C to 3 Co; C to 1 Co (×6)", "O*": "O to 3 Co", "cyclo[C(CHC)CHCHCHCH]*": "C to 3 Co; C to 1 Co (×5)", "OH*": "O to 3 Co"}, "along_the_path": {"before": {"eV_against_the_top_on_the_structures_mesh": -0.83, "parting_C1–H2_Å": 1.1, "forming_H2–O14_Å": 2.11, "bonded": "C to 3 Co; C to 1 Co (×6); O to 3 Co"}, "top": {"eV_against_the_top_on_the_structures_mesh": 0.0, "parting_C1–H2_Å": 1.43, "forming_H2–O14_Å": 1.25, "bonded": "C to 3 Co; H to 1 Co; C to 1 Co (×6); O to 3 Co"}, "after": {"eV_against_the_top_on_the_structures_mesh": -0.46, "parting_C1–H2_Å": 2.71, "forming_H2–O14_Å": 0.97, "bonded": "C to 3 Co; C to 1 Co (×6); O to 3 Co"}}, "at_the_top": {"bonds_to_the_slab_Å": {"C1–Co(s)": [1.9, 1.97, 2.01], "H2–Co(s)": [1.83], "C3–Co(s)": [2.05], "C5–Co(s)": [2.34], "C6–Co(s)": [2.01], "C8–Co(s)": [2.25], "C10–Co(s)": [2.13], "C12–Co(s)": [2.09], "O14–Co(s)": [1.91, 1.94, 2.07]}, "own_bonds_Å": {"C1–C3": 1.42, "C3–C5": 1.46, "C5–C6": 1.46, "C6–C8": 1.46, "C8–C10": 1.44, "C5–C12": 1.45, "C10–C12": 1.46, "H2–O14": 1.25}, "bader_charge_e": -1.62, "bader_charges_e": {"C1": -0.59, "C3": -0.1, "C5": -0.08, "C6": -0.14, "C8": -0.16, "C10": -0.13, "C12": -0.14, "O14": -1.02}, "work_function_eV": {"clean": 5.21, "with_it": 4.3}, "d_band_centre_of_the_bonded_atoms_when_clean_eV": -1.39, "moment_of_the_cell_μB": {"clean": 106.89, "with_it": 104.29}, "largest_move_of_a_slab_atom_Å": 0.11, "wavenumbers_cm-1": "1531i 86 126 177 226 278 299 328 359 381 435 447 487 557 582 586 670 701 727 767 777 799 856 875 894 963 970 1028 1123 1158 1174 1251 1287 1317 1329 1373 1410 3020 3050 3065 3074 3125", "structure_Å": "C1 0.00 0.00 1.33; H2 1.38 -0.06 1.68; C3 -1.12 -0.52 2.03; H4 -1.04 -1.39 2.69; C5 -2.37 0.22 2.00; C6 -2.46 1.67 1.96; H7 -1.67 2.31 2.37; C8 -3.88 2.03 2.01; H9 -4.24 2.99 2.38; C10 -4.64 0.81 2.12; H11 -5.65 0.75 2.51; C12 -3.72 -0.32 2.11; H13 -3.94 -1.27 2.60; O14 2.58 0.01 1.36; Co(s) -1.18 -0.86 0.01; Co(s) 1.26 -0.90 0.05; Co(s) 0.06 1.38 0.03; Co(s) -2.37 1.38 -0.03; Co(s) -4.86 1.39 0.09; Co(s) -3.68 -0.80 0.08; Co(s) 3.76 -0.84 0.07; Co(s) 2.55 1.41 0.05"}}, "doubts": ["Some of these results are doubtful; see the notes after them."], "notes_on_the_results": {"doubts": ["cyclo[C(CHC)CHCHCHCH]* changes the cell's moment by -3.5 μB in rev-vdW-DF2, but by -1.3 in r²SCAN+rVV10, so their magnetic states may differ.", "The top changes the cell's moment by -2.6 μB in rev-vdW-DF2, but by -0.4 in r²SCAN+rVV10, so their magnetic states may differ."]}, "run_times": ["a search for a fragment's poses with the learned potential PET-MAD (77 atoms): 615 s on 16 vCPUs (AMD EPYC).", "a search for a step's saddles with the learned potential PET-MAD (78 atoms): 1,592 s on 16 vCPUs (Intel Xeon).", "rev-vdW-DF2 search for a saddle and its ends in our DFT code, with the learned potential PET-MAD choosing the steps, 2 runs (78 atoms): 666 to 1,379 s each on 16 vCPUs (AMD EPYC, Intel Xeon).", "rev-vdW-DF2 relaxation of a slab in our DFT code (64 atoms): 82 s on 16 vCPUs (Intel Xeon).", "rev-vdW-DF2 single point on a slab in our DFT code, with a search for lower electronic states, 3 runs (64 to 78 atoms): 138 to 294 s each on 16 vCPUs (AMD EPYC, Intel Xeon).", "r²SCAN+rVV10 single point on a slab in our DFT code, with a search for lower electronic states, 2 runs (64 to 78 atoms): 241 to 453 s each on 16 vCPUs (AMD EPYC).", "optB88-vdW single point on a slab in our DFT code, with a search for lower electronic states, 2 runs (64 to 78 atoms): 277 to 593 s each on 16 vCPUs (Intel Xeon).", "RPBE single point on a slab in our DFT code, with a search for lower electronic states, 2 runs (64 to 78 atoms): 124 to 193 s each on 16 vCPUs (AMD EPYC).", "searches for saddles and their ends with a learned potential, and not DFT (78 atoms): 18 s on one shared H100.", "rev-vdW-DF2 force constants of an adsorbate by finite differences in our DFT code, 3 runs (78 atoms): 568 to 1,699 s each on 16 vCPUs (AMD EPYC, Intel Xeon)."]}